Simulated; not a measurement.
{"formula": "PrAgOSe", "space_group": "P4/nmm", "property": "relaxed structure and formation energy", "method": {"name": "r²SCAN", "program": "our DFT code", "known_error": "On compounds of trivalent lanthanides with 4f in the core in our tests, it missed measured volumes by 1.5% and five formation enthalpies by 0.1 eV per atom on average. Its competing phases and elements may have used any of our builds. Put on one zero, their energies agreed within 0.13 meV per atom in nine of ten, but about one magnetic run in fifty ended in another state."}, "notes": ["A learned potential took the relaxation's first steps, and DFT finished it. No distortion of lower symmetry was looked for, except any that an order of spins or orbitals brings, so the crystal may be unstable against one.", "The hull is built from a list of measured and predicted phases of these elements, in the same method. Most of those were relaxed by a learned potential and then loosely by DFT, which in a few left the potential's cell as it was.", "Pr is calculated as trivalent, with its 4f electrons held in the core, so their moment and levels are left out. Its PAW file is pslibrary's, regenerated with an added f projector that was set by agreement with VASP.", "Holding 4f in the core leaves false steps in formation energy from one lanthanide to the next. In our tests against measurement, and relative to La₂O₃, the sesquioxides in plain r²SCAN are bound too weakly by 0.4 eV for each Pr, 0.25 for Nd and 0.1 for Sm, and too strongly by up to 0.1 for Tb to Er and 0.2 for Tm. Gd's and Lu's, with 4f in the valence, are 0.15 and 0.2 too weak on that scale. The steps are smaller in alloys. The energy above the hull mostly cancels these steps. A frozen 4f shell overstates the lanthanides' contraction. In our r²SCAN tests against measured cells, insulators' volumes were typically 2% too large with Pr or Nd and 1 to 2% too small with Dy to Tm, against 0.5% too large with Y, La or Lu. Pr's filled 4f level can really lie above the anions' bands, and narrow the gap greatly. Pr₂O₃'s measured optical gap is 3.9 eV (quoted by Boust et al., arXiv:2110.00400), while in our test HSE06 gave 5.3 with Pr's 4f shell frozen.", "r²SCAN puts Cu's and Ag's filled d levels too high, so such a compound's gap is typically 0.6 to 1.1 eV too narrow, and can close."], "structure": {"origin_choice": 2, "cell": {"a": 4.095, "c": 9.449}, "sites": [["Ag", "2a", 0.75, 0.25, 0], ["Pr", "2c", 0.25, 0.25, 0.3733], ["O", "2b", 0.75, 0.25, 0.5], ["Se", "2c", 0.25, 0.25, 0.8012]], "relaxed_in": "r²SCAN", "before_relaxation": {"source": "a calculated one, made by putting other elements into a structure from the Materials Project or the Crystallography Open Database and relaxing it with the learned potential PET-OMat", "space_group": "P4/nmm", "origin_choice": 2, "cell": {"a": 4.116, "c": 9.455}, "sites": [["Ag", "2a", 0.75, 0.25, 0], ["Pr", "2c", 0.25, 0.25, 0.3739], ["O", "2b", 0.75, 0.25, 0.5], ["Se", "2c", 0.25, 0.25, 0.7993]]}}, "values": {"formation_energy_eV_per_atom": -2.109, "energy_above_hull_meV_per_atom": 0, "band_gap_eV": 1.59, "gap_is_direct": true, "least_direct_gap_eV": 1.59, "density_g_per_cm3": 7.21, "volume_Å3_per_atom": 19.8, "magnetic_order_without_4f_moments": "none", "dimensions_of_bonding": 3, "is_polar": false, "nearest_neighbours_Å": {"Pr–O": 2.37, "Ag–Se": 2.78}, "neighbours": {"Ag": "4 Se at 2.78 Å and 4 Ag at 2.90 Å [AgSe₄ tetrahedron, angles 95 to 117°]", "Pr": "4 O at 2.37 Å and 4 Se at 3.33 Å [1 more Se at 4.04 Å]", "O": "4 Pr at 2.37 Å", "Se": "4 Ag at 2.78 Å and 4 Pr at 3.33 Å"}, "shortest_distances_of_other_pairs_Å": {"Pr–Pr": 3.76}, "lowest_mixture_of_other_formulas": [{"formula": "Pr2O2Se", "space_group": "P-3m1", "share_of_atoms": 0.625, "formation_energy_eV_per_atom": -3.261, "structure_is_from": "the Materials Project"}, {"formula": "Ag2Se", "space_group": "P2_12_12_1", "share_of_atoms": 0.375, "formation_energy_eV_per_atom": -0.132, "structure_is_from": "the Materials Project"}], "energy_above_that_mixture_meV_per_atom": -22}, "notes_on_the_results": {"notes": ["Through its 4 Se, Ag shares edges with 4 Ag and 4 Pr, and corners with 4 Ag (Ag–Se–Ag 95°) and 8 Pr. Through its 4 O and 4 Se, Pr shares faces with 4 Pr, edges with 4 Ag and 4 Pr, and corners with 8 Ag and 4 Pr.", "The formation energy is relative to fcc Ag, double hcp Pr, O₂ molecules and trigonal Se.", "No other structure of this formula was found to lie lower.", "No moments survive from a start with parallel spins.", "The band gap is direct, at Γ."]}, "run_times": {"relaxation_and_ground_state": ["The learned potential PET-OMat, first guess at the structure, which DFT may not use (8 atoms): 6 s on 4 vCPUs (AMD EPYC).", "Our DFT code, r²SCAN single point, 2 runs (8 atoms): 8 s (256 k-points) and 9 s (64 k-points, spin-polarised) on 4 vCPUs (Intel Xeon 6975P-C).", "Our DFT code, r²SCAN relaxation (8 atoms, 64 k-points, 6 steps): 10 s on 4 vCPUs (Intel Xeon 6975P-C).", "Our DFT code, r²SCAN single point with band energies, 2 runs (8 atoms, 64 k-points): 8 s (bands at 3 k-points) and 12 s (bands at 58 k-points) on 4 vCPUs (Intel Xeon).", "Together these used 3.5 vCPU-minutes."]}}